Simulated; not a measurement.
{"formula": "K6U5O15(AsO4)2", "space_group": "P2_1/c", "property": "Bader charges", "method": {"name": "r²SCAN, with Bader's analysis of the density", "program": "our DFT code", "known_error": "In our tests on over 100 crystals, our DFT code's and VASP's mean charges of an element differed by 0.01 e in the median, and by about 0.3 e at most, in perchlorates, where our DFT code's match a calculation with all the electrons."}, "notes": ["Sites are numbered by element in the order of the structure's list, and are given only where an element's atoms differ by 0.05 e or more.", "A Bader charge is not an oxidation state: in a salt it's usually smaller, and in an alloy it also counts how the atoms share the space.", "Our own script averages the atoms' charges, and gives any maximum of the density on a bond between two like atoms of a non-metal or metalloid to those atoms.", "The values leave out spin–orbit coupling.", "The remaining notes are on the crystal's structure and ground state.", "Where empty 5f levels set the gap, that in r²SCAN can be far narrower than a hybrid functional's, and we haven't tested it against measurement.", "With spin–orbit coupling a gap in r²SCAN is usually too narrow, so it needn't be nearer the real one than the gap without."], "caution": "The crystal's structure or ground state is in some doubt; see the notes after the results.", "values": {"mean_charges_e": {"K": 0.89, "U": 3.04, "As": 2.81, "O": -1.14}, "charges_of_unlike_sites_e": {"U1": 3.01, "U2": 3.03, "U3": 3.07, "O1": -1.15, "O2": -1.18, "O3": -1.18, "O4": -1.0, "O5": -1.03, "O6": -1.24, "O7": -1.26, "O8": -1.26, "O9": -1.04, "O10": -1.05, "O11": -1.0, "O12": -1.25}, "mean_basin_volumes_Å3": {"K": 20.3, "U": 14.4, "As": 8.3, "O": 16.8}}, "structure": {"cell": {"a": 6.891, "b": 24.806, "c": 7.148, "beta": 98.89}, "sites": [["K", "4e", 0.2424, 0.2121, 0.697], ["K", "4e", 0.37, 0.1152, 0.2312], ["K", "4e", 0.4552, 0.0405, 0.7345], ["U", "2a", 0, 0, 0], ["U", "4e", 0.0935, 0.5814, 0.016], ["U", "4e", 0.1544, 0.644, 0.5304], ["As", "4e", 0.2865, 0.705, 0.0469], ["O", "2c", 0, 0, 0.5], ["O", "4e", 0.0634, 0.5721, 0.3278], ["O", "4e", 0.1021, 0.5685, 0.7007], ["O", "4e", 0.1061, 0.16, 0.9916], ["O", "4e", 0.161, 0.1074, 0.5337], ["O", "4e", 0.1577, 0.7377, 0.5295], ["O", "4e", 0.1934, 0.6652, 0.8571], ["O", "4e", 0.209, 0.6634, 0.2127], ["O", "4e", 0.2593, 0.022, 0.025], ["O", "4e", 0.3531, 0.5586, 0.0638], ["O", "4e", 0.4186, 0.6313, 0.5674], ["O", "4e", 0.472, 0.2121, 0.4213]], "relaxed_in": "r²SCAN", "starting_structure": "a measured one from the Crystallography Open Database"}, "ground_state": {"method": "r²SCAN", "program": "our DFT code", "energy_above_hull_meV_per_atom": 0, "magnetic_order": "none"}, "notes_on_the_results": {"notes": ["The remaining notes are on the crystal's structure and ground state.", "The ground state's band edges weren't searched for again with spin–orbit coupling, so its gap with that may be too wide."]}, "run_times": {"this_property": ["Our DFT code, r²SCAN single point with Bader charges (72 atoms, 32 k-points): 2.3 min on 16 vCPUs (AMD EPYC)."]}}